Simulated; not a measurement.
{"guest": "F", "face": "Rh(100)", "about": "F on the face and between the atoms under it. That bears on whether it gathers at the face of a growing film of Rh, or is buried in it.", "coverage": "6 F atoms in the cell, or 10.4 on each nm². One goes under the face while the others stay on their sites.", "method": "Plane-wave PAW DFT in VASP 6.6.1, with its usual datasets at 450 eV. rev-vdW-DF2 made the structures, from the proposals of the learned potential PET-MAD. RPBE, BEEF-vdW and r²SCAN+rVV10 are single points on those, with all lengths scaled to each one's own lattice. The face is an ideal one, in a small cell with no other defect, and energies are electronic unless they say otherwise. The slab is Rh48, 9.4 Å thick with its lowest 16 atoms held, in a cell of 0.58 nm² by 23 Å. Its k-mesh is 3×3 for structures and 5×5 for energies, which are extrapolated from a Gaussian smearing of 0.2 eV, and have a dipole correction. The slab's runs have no spin, and each state was tested for a magnet from one start in rev-vdW-DF2. Against rev-vdW-DF2's, lengths are +1.2% in RPBE, +1.2% in BEEF-vdW, -0.3% in r²SCAN+rVV10. A depth is measured from the surface that a ball of radius 4 Å traces as it rolls over the film's nuclei. An atom is on the face where that is negative, shallow down to 2.15 Å, and deep from there to 4.3 Å.", "search": "PET-MAD relaxed 64 layers on the lone atom's sites, and DFT 3 of them. The layer is the lowest whose atoms all stay apart and on the face. The atom that goes under is PET-MAD's most weakly bound, among those whose removal moves no other by over 0.9 Å, if there are any. PET-MAD relaxed 363 starts of that atom, on the face and under it, and found 37 minima that leave the other atoms on their sites. DFT relaxed the lowest few of each zone. A zone's state is the lowest that ended there. Any structure in which whole planes of the film had slid was set aside, even if lower, since these values are for the unfaulted film. PET-MAD then tried 96 bands between near minima, and 48 pushes of the atom. A top is the highest saddle that DFT converged on the lowest route that was found between two states, and was followed down on both sides. A route may begin at any site on the face whose depth is less than −0.8 Å, since moves along the face are taken to be easier. A lower state or route may exist, and a hop this near the face needn't have the bulk's barrier. Last, as a test, each buried state with a film atom over 0.6 Å off its clean site was shaken at random, by about 0.08 Å an atom, and relaxed again. One such shake can miss an unstable state.", "known_errors": ["Our check against measurements, mostly quoted ones, had only lone atoms in pure metals, with no halogen and only two on a lattice site. It added the interstitials' zero-point energies. For the deepest H's energy against the enthalpy of solution in the bulk, in 14 cases (H), rev-vdW-DF2 was off by a mean 0.11 eV (24% of their mean size), and by 21% in the changes between them, which met our mark. The first figure is 42% in RPBE, 52% in BEEF-vdW and 23% in r²SCAN+rVV10. For the face's state against the deepest, beside the enthalpy of segregation, in 15 cases (C, S, Si and H), rev-vdW-DF2 was off by a mean 0.29 eV (23% of their mean size), and by 56% in the changes between them, which missed our mark. The first figure is 25% in RPBE, 25% in BEEF-vdW and 30% in r²SCAN+rVV10. Those on a lattice site were off by 0.70 eV (50%) and 0.75 eV (79%), against measurements that we had marked beforehand as weak.", "For the barriers against measured ones, most of which are of diffusion in the bulk and were set beside the inner hop's, in 15 cases (C, H, N and O), rev-vdW-DF2 was off by a mean 0.24 eV (18% of their mean size), and by 34% in the changes between them, which missed our mark. The first figure is 17% in RPBE, 19% in BEEF-vdW and 19% in r²SCAN+rVV10.", "In random samples, the differences between a case's states and tops moved by a mean 0.01 eV (1% of their mean size) and at most 0.10 eV, in 174 cases, with two more k-points each way in rev-vdW-DF2. Lone atoms' formation energies then moved by a mean 0.01 eV (1% of their mean size) and at most 0.14 eV, in 171 cases. The Bader charges' grid wasn't tested.", "Our DFT code, a second code with its own datasets, differed on the energies between states and tops by a mean 0.02 eV (1% of their mean size) and at most 0.14 eV, in 122 cases, and in r²SCAN+rVV10 by a mean 0.02 eV (1% of their mean size) and at most 0.15 eV, in 122 cases. It didn't repeat the formation energies.", "On lattice sites, a larger slab moved those differences in rev-vdW-DF2 by a mean 0.11 eV (13% of their mean size) and at most 0.53 eV, in 18 cases, and the formation energies by a mean 0.09 eV (5% of their mean size) and at most 0.59 eV, in 20 cases.", "Between the atoms, a larger slab moved those differences in rev-vdW-DF2 by a mean 0.08 eV (4% of their mean size) and at most 0.37 eV, in 9 cases, and the formation energies by a mean 0.05 eV (4% of their mean size) and at most 0.20 eV, in 9 cases.", "With three times the starts, on the same potential, 1 of 119 states and 1 of 15 tops were new or over 0.05 eV lower."], "states": {"on the face": {"mean_formation_energy_eV": {"from": "HF less ½ H2, in the gas", "rev-vdW-DF2": -0.02, "RPBE": 0.31, "BEEF-vdW": 0.08, "r²SCAN+rVV10": -0.19, "range": "0.50 eV, 333% of their mean size", "signs": "differ"}, "in_rev-vdW-DF2": {"depth_Å": -1.75, "height_over_the_clean_face's_outermost_atoms_Å": 1.59, "nearest_neighbours_Å": {"Rh": [2.07, 2.07]}, "nearest_other_guest_Å": 2.86, "bader_charge_e": -0.54, "largest_move_of_a_film_atom_Å": 0.09, "strain_energy_of_the_film_without_its_guests_on_the_structures_mesh_eV": 0.28, "wavenumbers_cm-1": "100 277 383", "it_and_its_neighbours_Å": "F 0.00 0.00 1.59; Rh -0.93 1.05 0.07; Rh 1.05 -0.93 0.07; F -0.04 -3.62 1.58; F 2.09 -1.95 1.58; F 2.04 2.04 1.59; F -1.95 2.09 1.58; F -3.62 -0.04 1.58"}}, "shallow": {"energy_over_that_on_the_face_eV": {"rev-vdW-DF2": 2.67, "RPBE": 2.53, "BEEF-vdW": 2.32, "r²SCAN+rVV10": 2.53, "range": "0.35 eV, 14% of their mean size", "signs": "agree"}, "in_rev-vdW-DF2": {"depth_Å": 0.62, "height_over_the_clean_face's_outermost_atoms_Å": -0.28, "nearest_neighbours_Å": {"Rh": [2.04, 2.04, 2.19, 2.19], "F": [2.43]}, "nearest_other_guest_Å": 2.43, "bader_charge_e": -0.62, "largest_move_of_a_film_atom_Å": 0.94, "strain_energy_of_the_film_without_its_guests_on_the_structures_mesh_eV": 3.25, "wavenumbers_cm-1": "313 407 420", "it_and_its_neighbours_Å": "F 0.00 0.00 -0.28; Rh 1.16 -1.21 0.88; Rh -1.21 1.16 0.88; Rh -1.04 -1.05 -1.90; Rh 1.04 1.04 -1.90; F -0.03 -0.03 2.15; F -2.41 2.33 1.95; F -0.03 3.75 1.63; F 3.76 -0.03 1.63; F 2.33 -2.41 1.95"}}, "deep": {"energy_over_that_on_the_face_eV": {"rev-vdW-DF2": 4.7, "RPBE": 4.53, "BEEF-vdW": 4.39, "r²SCAN+rVV10": 4.69, "range": "0.31 eV, 7% of their mean size", "signs": "agree"}, "in_rev-vdW-DF2": {"depth_Å": 2.54, "height_over_the_clean_face's_outermost_atoms_Å": -2.69, "nearest_neighbours_Å": {"Rh": [2.0, 2.0, 2.0, 2.02]}, "nearest_other_guest_Å": 5.15, "bader_charge_e": -0.62, "largest_move_of_a_film_atom_Å": 0.52, "strain_energy_of_the_film_without_its_guests_on_the_structures_mesh_eV": 3.0, "wavenumbers_cm-1": "430 438 469", "it_and_its_neighbours_Å": "F 0.00 0.00 -2.69; Rh -1.06 1.20 -3.89; Rh 1.20 -1.06 -3.89; Rh -1.08 -1.08 -1.39; Rh 1.17 1.17 -1.53; F 3.72 0.21 1.83; F -1.85 1.97 1.70; F -1.80 -1.80 1.79; F 1.97 -1.85 1.70; F 0.21 3.72 1.83"}}}, "barriers": {"rates": "By transition-state theory for one atom, at kT/h over the highest in free energy of the top and the two states, with no tunnelling or count of equivalent paths. Only that atom vibrates, harmonically and as in rev-vdW-DF2, with modes under 50 cm⁻¹ raised to that. At a top it has the two modes across its own motion.", "°C": [200, 300, 400], "from the face to the shallow state": {"route": "PET-MAD's route has 12 saddles, of which DFT tried the highest 4. DFT tried the tops of 2 routes.", "inward": {"barrier_eV": {"rev-vdW-DF2": 2.72, "RPBE": 2.53, "BEEF-vdW": 2.32, "r²SCAN+rVV10": 2.54, "range": "0.40 eV, 16% of their mean size"}, "rev-vdW-DF2_zero_point_change_to_the_top_eV": 0.0, "rev-vdW-DF2_prefactor_at_300_°C_per_s": "2.2e+12", "log10_rate_constant_per_s": {"rev-vdW-DF2": [-16.6, -11.5, -8.0], "RPBE": [-14.7, -9.9, -6.5], "BEEF-vdW": [-12.5, -8.1, -5.0], "r²SCAN+rVV10": [-14.7, -10.0, -6.7], "range": [4.1, 3.4, 3.0]}}, "outward": {"no_single_barrier_or_rate": "On PET-MAD the route passes a minimum 1.7 eV under this state, at a depth of -1.7 Å, from which it has to climb 0.4 eV. If it is that deep, it would hold the atom, and the top's height wouldn't give the time that this way takes.", "top_over_this_state_eV": {"rev-vdW-DF2": 0.05, "RPBE": -0.02, "BEEF-vdW": -0.01, "r²SCAN+rVV10": 0.01, "range": "0.07 eV, of values near zero"}}, "top_in_rev-vdW-DF2": {"depth_Å": 0.35, "height_over_the_clean_face's_outermost_atoms_Å": -0.1, "nearest_neighbours_Å": {"Rh": [2.06, 2.06, 2.27, 2.28], "F": [2.4]}, "nearest_other_guest_Å": 2.4, "bader_charge_e": -0.64, "largest_move_of_a_film_atom_Å": 1.13, "strain_energy_of_the_film_without_its_guests_on_the_structures_mesh_eV": 3.55, "wavenumbers_cm-1": "354 389", "it_and_its_neighbours_Å": "F 0.00 0.00 -0.10; Rh 0.95 -1.47 0.98; Rh -1.46 0.93 1.01; Rh 1.00 0.96 -1.91; Rh -1.03 -1.07 -1.84; F -0.30 -0.36 2.25; F -2.84 2.03 1.95; F -0.27 2.97 1.58; F 3.30 -0.34 1.56; F 2.04 -2.83 1.94"}, "minima_on_its_two_sides_in_rev-vdW-DF2": {"outer": {"is": "with a further guest on another site", "depth_Å": 0.26, "eV_against_the_top_on_the_structures_mesh": -0.17}, "inner": {"is": "shallow", "depth_Å": 0.46, "eV_against_the_top_on_the_structures_mesh": -0.03}}}, "from the shallow state to the deep state": {"route": "PET-MAD's route has 14 saddles, of which DFT tried the highest 4.", "inward": {"no_single_barrier_or_rate": "In rev-vdW-DF2 on the structures' mesh, the route passes a minimum 0.33 eV under this state, at a depth of 0.1 Å, from which it has to climb 2.95 eV. That minimum would hold the atom, and the top's height wouldn't give the time that this way takes.", "top_over_this_state_eV": {"rev-vdW-DF2": 2.64, "RPBE": 2.4, "BEEF-vdW": 2.44, "r²SCAN+rVV10": 2.71, "range": "0.31 eV, 12% of their mean size"}}, "outward": {"no_single_barrier_or_rate": "In rev-vdW-DF2 on the structures' mesh, the route passes a minimum 0.40 eV under this state, at a depth of 1.2 Å, from which it has to climb 1.00 eV. That minimum would hold the atom, and the top's height wouldn't give the time that this way takes.", "top_over_this_state_eV": {"rev-vdW-DF2": 0.61, "RPBE": 0.39, "BEEF-vdW": 0.38, "r²SCAN+rVV10": 0.55, "range": "0.23 eV, 48% of their mean size"}}, "top_in_rev-vdW-DF2": {"depth_Å": 0.91, "height_over_the_clean_face's_outermost_atoms_Å": -0.78, "nearest_neighbours_Å": {"Rh": [2.01, 2.05, 2.08, 2.21]}, "nearest_other_guest_Å": 3.78, "bader_charge_e": -0.63, "largest_move_of_a_film_atom_Å": 1.51, "strain_energy_of_the_film_without_its_guests_on_the_structures_mesh_eV": 4.85, "wavenumbers_cm-1": "402 429", "it_and_its_neighbours_Å": "F 0.00 0.00 -0.78; Rh -1.00 1.16 0.53; Rh 1.23 -1.02 0.49; Rh 1.25 1.14 -1.99; Rh -0.77 -2.06 -0.92; F 3.80 0.23 1.69; F -1.94 2.14 1.98; F -1.93 -1.99 1.79; F 2.31 -2.03 1.80; F 0.92 3.23 2.04"}, "minima_on_its_two_sides_in_rev-vdW-DF2": {"outer": {"is": "with a further guest on another site", "depth_Å": 0.08, "eV_against_the_top_on_the_structures_mesh": -2.95}, "inner": {"is": "with one of the film's atoms moved by over 1.5 Å", "depth_Å": 1.18, "eV_against_the_top_on_the_structures_mesh": -1.0}}}}, "doubts": ["Some of these results are doubtful; see the notes after them."], "notes_on_the_results": {"doubts": ["The shallow state isn't the lowest that was found. A structure with a further guest on another site lies 0.33 eV lower, in rev-vdW-DF2 on the structures' mesh, and such structures weren't sought for themselves.", "The top before the shallow state is mainly a motion of other atoms than the one that goes in, so its prefactors are rough.", "The top before the deep state is mainly a motion of other atoms than the one that goes in, so its prefactors are rough."]}, "run_times": ["rev-vdW-DF2 single points on a crystal at several volumes in VASP (1 atoms): 361 s on 16 vCPUs (AMD EPYC).", "RPBE single points on a crystal at several volumes in VASP (1 atoms): 28 s on 16 vCPUs (Intel Xeon).", "BEEF-vdW single points on a crystal at several volumes in VASP (1 atoms): 242 s on 16 vCPUs (Intel Xeon).", "r²SCAN+rVV10 single points on a crystal at several volumes in VASP (1 atoms): 82 s on 16 vCPUs (AMD EPYC).", "a search with the learned potential PET-MAD, 9 runs (48 to 54 atoms): 19 to 6,255 s each on 16 vCPUs (AMD EPYC).", "rev-vdW-DF2 relaxation of a slab in VASP, with the learned potential PET-MAD choosing the steps, 19 runs (48 to 54 atoms): 665 to 3,303 s each on 16 vCPUs (AMD EPYC, Intel Xeon).", "rev-vdW-DF2 single point on a slab in VASP, with Bader's charges by critic2, 8 runs (48 to 54 atoms): 908 to 2,965 s each on 16 vCPUs (AMD EPYC, Intel Xeon).", "RPBE, BEEF-vdW and r²SCAN+rVV10 single points on a slab in VASP, 6 runs (48 to 54 atoms): 4,452 to 6,643 s each on 16 vCPUs (AMD EPYC, Intel Xeon).", "rev-vdW-DF2 test for spin in VASP (48 atoms): 4,755 s on 16 vCPUs (AMD EPYC).", "rev-vdW-DF2 test for spin, force constants of a guest, and single point without it in VASP, 5 runs (54 atoms): 1,934 to 4,490 s each on 16 vCPUs (AMD EPYC, Intel Xeon).", "rev-vdW-DF2 search for a saddle in VASP, with the learned potential PET-MAD choosing the steps, 11 runs (54 atoms): 1,233 to 6,123 s each on 16 vCPUs (AMD EPYC, Intel Xeon).", "rev-vdW-DF2 relaxations from a saddle's two sides in VASP, with the learned potential PET-MAD choosing the steps, 2 runs (54 atoms): 2,451 to 4,747 s each on 16 vCPUs (AMD EPYC, Intel Xeon).", "rev-vdW-DF2 band between two minima in VASP, with the learned potential PET-MAD choosing the steps (54 atoms): 18,493 s on 32 vCPUs (AMD EPYC).", "rev-vdW-DF2 relaxation of a molecule, and its single points in four functionals, in VASP, 2 runs (2 atoms): 132 to 278 s each on 16 vCPUs (AMD EPYC, Intel Xeon)."]}